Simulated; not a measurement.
{"formula": "BaAl3Ge", "space_group": "I4mm", "property": "optical response and colour of a metal", "method": {"name": "r²SCAN", "program": "dft", "known_error": "In our tests on 21 metals, its reflectance near 633 nm missed the measured one by 4 percentage points in the median, but by 19 to 28 in copper, TiN and AuAl₂, and in an earlier test by 38 in VN."}, "notes": ["The spectrum is that of independent particles, without local fields or spin–orbit coupling. The free electrons' damping isn't calculated, but taken as 0.1 eV. The transitions between bands are smeared by 0.1 eV, and their lifetimes, which would smooth peaks and dips, are left out.", "A reflectance is a flat surface's at normal incidence, and the colour is that of its mirror reflection in daylight. They and ε are means over polarisations. The film is free-standing and has that mean ε, and the sunlight is AM1.5G. The sphere is far smaller than the wavelength, and a value for a range is a mean over photon energy.", "The lowest plasmon is taken as the first energy at which ε₁ rises through zero with an ε₂ under 2, or under 5 if that zero is sharp. The strongest peak of energy loss can lie far higher. Over 8 eV ε₁ often grazes zero, so the plasmon can be many eV wide, and another zero could have counted. Its energy hasn't been tested against measurement."], "structure": {"cell": {"a": 4.597, "c": 10.909}, "sites": [["Ba", "2a", 0, 0, 0], ["Al", "2a", 0, 0, 0.3719], ["Al", "4b", 0, 0.5, 0.2472], ["Ge", "2a", 0, 0, 0.6182]], "relaxed_in": "r²SCAN", "starting_structure": "a calculated one from the Alexandria database"}, "values": {"unscreened_plasma_energy_of_free_electrons_eV": 4.3, "least_unscreened_plasma_energy_over_polarisations_eV": 3.17, "polarisation_of_plasmon_and_onset": "across c", "lowest_plasmon_eV": 12.43, "interband_onset_eV": null, "reflectance_percent": {"450 nm": 59, "550 nm": 57, "633 nm": 57, "650 nm": 57}, "permittivity_at_633_nm": {"ε1": 4.3, "ε2": 27}, "interband_ε2": {"0.5 eV": 29, "0.75 eV": 30, "1 eV": 28, "1.25 eV": 26, "1.5 eV": 24, "2 eV": 27, "3 eV": 18, "5 eV": 4.9}, "colour_CIELAB": {"L*": 81, "a*": 0, "b*": -2, "C*": 2}, "sunlight_absorbed_by_an_opaque_piece_percent": 41, "daylight_through_a_10_nm_film_percent": 17, "width_of_hyperbolic_range_eV": 0.0, "absorption_of_a_small_sphere_in_water_um2_per_um3": {"400 to 700 nm": 11, "700 to 1350 nm": 4.4}, "mean_interband_ε2_from_800_to_2500_nm": 28}, "ground_state": {"method": "r²SCAN", "program": "dft", "energy_above_hull_meV_per_atom": 62, "magnetic_order": "none"}, "notes_on_the_results": {"notes": ["The free electrons' plasma energy is 4.30 eV (4.8 across c and 3.2 along c). The plasmon is given for light polarised across c, where the crystal conducts best. That polarisation's ε₁ first rises through zero at 1.45 eV, but with an ε₂ of 27 that is too damped to count as a plasmon. The lowest zero that is sharp, or has little loss, is the plasmon at 12.43 eV.", "For light polarised across c, the ε₂ of the transitions between bands is already over 1 at 0.3 eV, the lowest energy that is looked at, so no onset is given. A clear window, in which it stays under 1 just above the plasmon, is looked for only where the plasmon lies under 5 eV.", "At 633 nm, by axis, ε is −0.89 + 24i across c and 15 + 33i along c.", "The absorption of a small sphere of it in water has no strong, clear peak between 0.5 and 5 eV, but rises to 78 μm² per μm³ by 5 eV. The sphere's plasmon needs ε₁ near −3.5 and a small ε₂.", "From 0.59 eV to 1.44 eV, ε₁ is negative for one polarisation and positive for another, and that is the widest of several such stretches. But to count as hyperbolic it has to be larger in size than ε₂ in both, and no such range is 0.05 eV wide. Within that stretch it comes nearest at 0.75 eV, where ε is −13 + 42i across c and 6.6 + 21i along c."]}, "run_times": {"this_property": ["r²SCAN single point with independent-particle optics (5 atoms, 512 k-points, 56 bands, k·p interpolation between the k-points): 34 s on 4 vCPUs (Intel Xeon)."]}}